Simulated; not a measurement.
{"formula": "Ca4Rh7Bi6", "space_group": "Im-3m", "property": "orbital make-up of the electronic states", "method": {"name": "r²SCAN, with Löwdin's projections of the states", "program": "our DFT code", "known_error": "In our tests on 61 crystals, our DFT code and VASP agreed within 0.05 eV on a centre and 1 point on a share nine times in ten, but another choice of orbitals often changes a share by 10 to 60% of itself, and typically moves a centre by 0.1 eV, or by 0.3 for an early metal's d and 0.7 for a metal's p."}, "notes": ["Our DFT code projects the states on free atoms' orbitals, made orthogonal by Löwdin's method, and our own script averages over energy, so counts and shares are approximate.", "A shell's centre is the mean energy of the middle 80% of its filled states, over all its element's atoms, and its marks are the means around their 10% and 90% points. Its count includes its share of the bonds, so a formally empty shell has one too.", "Energies are from the Fermi level, and states are counted down to −12 eV, or −17 for Bi 6s and Bi 6p. A shell may have gaps between its marks, so its centre is a mean and needn't be a level. Weight in a distant band can pull a mark far out, and the centre too.", "Densities of states are of both spins, and are converged to about 5%, except beside narrow peaks and in dips. Those at the Fermi level are averaged over about 0.1 eV, so beside a steep edge they take in its tail.", "The rest of the states lies in shells that aren't named, such as most elements' outer s, or in no orbital, as between the atoms. Most metals' empty p shells aren't projected on, so their neighbours' counts and shares take in part of that weight.", "The empty d shell of Ca is projected on for the shares, and not for the counts.", "The d shell of Ca is wide enough to take in part of the neighbours' states, so its weight at the Fermi level can be too high.", "These states are calculated without spin–orbit coupling, which would split Bi 6p."], "values": {"filled_shells": {"Rh 4d": {"electrons_per_atom": 8.6, "centre_eV": -2.17, "lower_mark_eV": -3.9, "upper_mark_eV": -1.0}, "Bi 6s": {"electrons_per_atom": 1.7, "centre_eV": -11.57, "lower_mark_eV": -12.4, "upper_mark_eV": -7.7}, "Bi 6p": {"electrons_per_atom": 3.6, "centre_eV": -3.43, "lower_mark_eV": -5.2, "upper_mark_eV": -1.0}}, "states_at_the_fermi_level_per_eV_per_atom": 0.36, "mean_states_per_eV_per_atom_in_ranges_from_the_fermi_level": {"−1.5 to 0 eV": 0.82, "−0.3 to 0 eV": 0.44, "0 to 0.3 eV": 0.42, "0 to 1.5 eV": 0.49}, "shares_at_the_fermi_level_percent": {"Rh 4d": 53, "Bi 6p": 25, "Ca 3d": 11, "Bi 6s": 4, "the rest": 7}, "states_at_the_fermi_level_per_eV_per_atom_of_its_element": {"Ca 3d": 0.16, "Rh 4d": 0.47, "Bi 6s": 0.041, "Bi 6p": 0.26}}, "structure": {"cell": {"a": 8.947}, "sites": [["Ca", "8c", 0.25, 0.25, 0.25], ["Rh", "2a", 0, 0, 0], ["Rh", "12d", 0.25, 0, 0.5], ["Bi", "12e", 0.3166, 0, 0]], "relaxed_in": "r²SCAN", "starting_structure": "a calculated one from the Alexandria database"}, "ground_state": {"method": "r²SCAN", "program": "our DFT code", "energy_above_hull_meV_per_atom": 0, "magnetic_order": "none"}, "notes_on_the_results": {"notes": ["Within 1.5 eV of the Fermi level the density of states, per eV and atom and averaged over about 0.1 eV, is highest (2.02) at −1.20 eV. It stays above half of that from −1.58 to −1.02 eV, which reaches beyond those 1.5 eV. Within 1.5 eV of the Fermi level it is lowest (0.25) at the upper end of that range."]}, "run_times": {"this_property": ["Our DFT code, r²SCAN single point with density of states, 2 runs (17 atoms, 6×6×6 k-mesh, 11×11×11 k-mesh for the density of states): 22 to 25 s each on 16 vCPUs (AMD EPYC).", "Of these, the runs added for the analysis of the shells (methods run: r²SCAN) used 5.9 vCPU-minutes.", "Of these, the runs added for the analysis of the Fermi level (methods run: r²SCAN) used 6.7 vCPU-minutes.", "A calculation may also rest on runs that weren't added for it."]}}